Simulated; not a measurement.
{"formula": "Tl5Te2Cl", "space_group": "I4/mcm", "property": "band gap under pressure", "method": {"name": "r²SCAN+rVV10, from cells of slightly less and more volume with the shape and atoms relaxed, at 0 K", "program": "dft", "known_error": "In our tests of r²SCAN on nine mostly stiff crystals without moments, the gap's dE/d ln V was on average 1.0 eV from the measured one and its dE/dP 7 meV per GPa, though a soft crystal's error per GPa can be many times that."}, "notes": ["The remaining notes are on the crystal's structure and ground state.", "The ground state's two gaps alone don't show whether spin–orbit coupling has inverted the bands."], "caution": "Some of these results are doubtful; see the notes after them.", "structure": {"cell": {"a": 8.999, "c": 12.658}, "sites": [["Tl", "4c", 0, 0, 0], ["Tl", "16l", 0.1487, 0.6487, 0.1564], ["Te", "8h", 0.3448, 0.8448, 0], ["Cl", "4a", 0, 0, 0.25]], "relaxed_in": "r²SCAN+rVV10", "starting_structure": "a calculated one from the Materials Cloud three-dimensional crystals database, as copied in the data set Massive Atomic Diversity"}, "values": {"gap_slope_with_pressure_meV_per_GPa": -179, "gap_slope_with_log_volume_eV": 4.67, "least_direct_gap_slope_with_log_volume_eV": 4.67, "hydrostatic_bulk_modulus_GPa": 26.1}, "ground_state": {"method": "r²SCAN+rVV10", "program": "dft", "energy_above_hull_meV_per_atom": 8, "band_gap_eV": 0.12, "band_gap_with_spin_orbit_eV": 0.07, "magnetic_order": "none"}, "notes_on_the_results": {"notes": ["With 1% less and more volume (steps of 0.01 in ln V), and the shape and atoms relaxed, the pressure changes by +0.27 and −0.26 GPa, which is a bulk modulus of 26.1 GPa. Each 1% of volume changes a by 0.32% and c by 0.36%.", "The r²SCAN+rVV10 gap changes by −47 meV when squeezed and by +46 meV when stretched, so dE/d ln V is 4.67 eV and dE/dP is −178.7 meV per GPa.", "The gap stays direct, so the least direct gap has nearly the same slope.", "Spin–orbit coupling may invert the bands, and these values, which leave it out, could then be far off.", "The remaining notes are on the crystal's structure and ground state.", "Another structure of this formula, one built by analogy with a form of Tl₅Se₂Cl, in space group P4/ncc, lies 6 meV per atom below the crystal.", "In r²SCAN+rVV10, a gap as narrow as this crystal's is often half the real one, or less."]}, "run_times": {"this_property": ["r²SCAN+rVV10 relaxation in a fixed cell, 5 runs (16 atoms, 75 k-points): from 6 s (1 step) to 11 s (3 steps) on 16 vCPUs (AMD EPYC), summing to 45 s.", "r²SCAN+rVV10 single point with band energies, 2 runs (16 atoms, 75 k-points): 15 s (bands at 61 k-points) and 17 s (bands at 34 k-points) on 16 vCPUs (AMD EPYC).", "Together these used 21 vCPU-minutes."]}}